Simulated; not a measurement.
{"formula": "Ni2FeTe2", "space_group": "P2_1/m", "property": "Bader charges", "method": {"name": "r²SCAN, with Bader's analysis of the density", "program": "our DFT code", "known_error": "In our tests on over 100 crystals, our DFT code's and VASP's mean charges of an element differed by 0.01 e in the median, and by about 0.3 e at most, in perchlorates, where our DFT code's match a calculation with all the electrons."}, "notes": ["Sites are numbered by element in the order of the structure's list, and are given only where an element's atoms differ by 0.05 e or more.", "A Bader charge is not an oxidation state: in a salt it's usually smaller, and in an alloy it also counts how the atoms share the space.", "Our own script averages the atoms' charges, and gives any maximum of the density on a bond between two like atoms of a non-metal or metalloid to those atoms.", "Electrons between the atoms, as in an electride, count as an atom's unless the density has a maximum there.", "The values leave out spin–orbit coupling.", "The remaining notes are on the crystal's structure and ground state.", "r²SCAN can give a metal moments that are too large, or that the real one lacks, and can choose the wrong order."], "caution": "The crystal's structure or ground state is in some doubt; see the notes after the results.", "structure": {"cell": {"a": 6.451, "b": 3.781, "c": 7.441, "beta": 90.03}, "sites": [["Ni", "2e", 0.008, 0.25, 0.1356], ["Ni", "2e", 0.711, 0.25, 0.3689], ["Fe", "2e", 0.9918, 0.25, 0.6167], ["Te", "2e", 0.2612, 0.25, 0.8798], ["Te", "2e", 0.3039, 0.25, 0.3726]], "relaxed_in": "r²SCAN", "starting_structure": "a calculated one, made by putting other elements into a structure from the Materials Project or the Crystallography Open Database and relaxing it with the learned potential PET-OMat"}, "values": {"mean_charges_e": {"Ni": 0.02, "Fe": 0.46, "Te": -0.25}, "charges_of_unlike_sites_e": {"Te1": -0.19, "Te2": -0.31}, "mean_basin_volumes_Å3": {"Ni": 12.7, "Fe": 11.3, "Te": 27.0}}, "ground_state": {"method": "r²SCAN", "program": "our DFT code", "energy_above_hull_meV_per_atom": 63, "magnetic_order": "ferromagnetic", "kind_of_order_is_decided_in_this_method": false}, "notes_on_the_results": {"notes": ["The remaining notes are on the crystal's structure and ground state.", "The magnetic order is undecided, since the lowest states are too close to rank with confidence."]}, "run_times": {"this_property": ["Our DFT code, r²SCAN single point with Bader charges (10 atoms, 480 k-points, spin-polarised): 71 s on 16 vCPUs (AMD EPYC)."]}}